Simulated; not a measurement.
{"formula": "Gd3AuO6", "space_group": "P-1", "property": "Mössbauer parameters", "of": {"nucleus": "197Au"}, "method": {"name": "r²SCAN", "program": "dft", "known_error": "Those of linear gold(I) were 11 to 38% too small, and those of square-planar gold(III) up to 1.9 mm/s off, most of all where the measured one is near zero. These runs use the DFT code's usual PAW data, as the ground state did."}, "notes": ["The hyperfine field rests on the calculated magnetic order, leaves out its orbital and dipolar parts, which can be as large, and isn't given as a value. It has hardly been tested at this nucleus, and may be several times off.", "Spin–orbit coupling is left out, which can move the gradients at and beside Gd and Au. In our tests it moved some heavy elements' by next to nothing, and Bi's in Bi₂Se₃ by over half.", "The gradients are those of the magnetic state, whose order, uneven filling of the orbitals or slight distortion can give a site a gradient or an asymmetry that the structure's symmetry forbids.", "The remaining notes are on the crystal's structure and ground state.", "The gap in r²SCAN is typically 20 to 30% too narrow, by our tests.", "r²SCAN can choose the wrong magnetic order, or give one to a crystal that really has none."], "structure": {"cell": {"a": 3.665, "b": 5.588, "c": 7.062, "alpha": 90.45, "beta": 102.84, "gamma": 91.15}, "sites": [["Gd", "1a", 0, 0, 0], ["Gd", "2i", 0.3898, 0.4708, 0.7346], ["Au", "1b", 0, 0, 0.5], ["O", "2i", 0.1277, 0.7955, 0.2918], ["O", "2i", 0.1587, 0.3059, 0.3876], ["O", "2i", 0.4811, 0.7438, 0.9759]], "relaxed_in": "r²SCAN", "starting_structure": "a measured one from the Crystallography Open Database"}, "values": {"sites": {"Au": {"isomer_shift_mm_per_s": null, "quadrupole_splitting_mm_per_s": 1.46, "Vzz_1e21_V_per_m2": 13.3, "asymmetry": 0.48, "Vzz_axis": "at 85° to its shortest bond (to O)", "contact_hyperfine_field_T": null}}}, "ground_state": {"method": "r²SCAN", "program": "dft", "energy_above_hull_meV_per_atom": 0, "magnetic_order": "antiferromagnetic"}, "notes_on_the_results": {"notes": ["The parameters are for atoms at rest. Velocities are for the γ ray of 77.3 keV. The splitting has the sign of eQVzz, for the ground level's tabulated quadrupole moment Q of +547 mb (Stone, IAEA, INDC(NDS)-0833, 2021).", "At Au the isomer shift comes out as +1.35 mm/s.", "At Au the calculation gives a contact hyperfine field of size 0.7 T.", "By Löwdin's projections in the DFT code, Au's d orbitals hold 9.01 electrons, and dxy + dx²−y² − (dxz + dyz)/2 − dz² is −0.67, with z along the axis of Vzz. These counts move charge from anions to cations, so they compare only between sites with like neighbours, and to about 0.03 electron. A positive imbalance makes Vzz more positive, but uneven p orbitals, which aren't counted, often outweigh it.", "The isomer shift is against a source in Pt, from the density at the nucleus by a straight line that is fitted to the measured shifts of 12 sites. It misses those by nearly a fifth of their range, so the shift isn't given as a value."]}, "run_times": {"this_property": ["r²SCAN single point with electric field gradients (20 atoms, 150 k-points, spin-polarised): 44 s on 16 vCPUs (Intel Xeon).", "r²SCAN single point (20 atoms, 150 k-points, spin-polarised): 60 s on 16 vCPUs (AMD EPYC).", "Together these used 28 vCPU-minutes."]}}